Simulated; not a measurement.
{"formula": "BaTiF6", "space_group": "R-3", "property": "refractive index and optical absorption", "method": {"name": "r²SCAN by independent particles, moved to HSE06's gap, without excitons, local fields, phonons or spin–orbit coupling", "program": "dft", "known_error": "In our tests on 54 crystals with direct gaps over 1.2 eV, it missed the refractive index measured below the gap by 3% on average, while Abbe numbers were about a quarter too high, and absorption near the edge was often only half the measured."}, "notes": ["The onsets share the error of HSE06's gap. We have no test on such crystals, and in our tests on other compounds of early transition metals HSE06 was usually wider than the measured gap, mostly an edge of absorption, by 0.4 to 1.0 eV.", "Coordinates of k are in the reciprocal axes of the conventional cell.", "The remaining notes are on the crystal's structure and ground state.", "The gap of a halide in r²SCAN is typically 25 to 35% too narrow, by our tests."], "structure": {"cell": {"a": 5.424, "c": 15.322}, "sites": [["Ba", "3a", 0, 0, 0], ["Ti", "3b", 0, 0, 0.5], ["F", "18f", 0.0568, 0.304, 0.4287]], "relaxed_in": "r²SCAN", "starting_structure": "a calculated one from the Alexandria database"}, "values": {"refractive_index_at_long_wavelengths": 1.53, "electronic_permittivity": 2.34, "refractive_index_at_589_nm": 1.54, "refractive_index_at_589_nm_by_polarisation": {"across c": 1.54, "along c": 1.55}, "birefringence_at_long_wavelengths": 0.006, "birefringence_at_589_nm": 0.006, "abbe_number": 56, "onset_of_direct_absorption_at_1_per_μm_eV": 7.25, "onset_above_band_gap_eV": 0.04, "onset_of_direct_absorption_at_10_per_μm_eV": 7.33, "direct_absorption_at_589_nm_per_μm": 0, "efficiency_of_an_ideal_solar_cell_0.5_μm_thick_by_direct_absorption_percent": 0.0}, "ground_state": {"method": "r²SCAN", "program": "dft", "energy_above_hull_meV_per_atom": 59, "magnetic_order": "none"}, "notes_on_the_results": {"notes": ["Every transition is moved up by 1.66 eV, which makes the least direct gap 7.24 eV, as in HSE06. The band gap in HSE06 is 7.21 eV, and without phonons nothing is absorbed between the two.", "The transition across r²SCAN's least direct gap, at a point near k = (0.32, −0.21, 0.62), is weak: its Kane energy 2|p|²/m is 0.01 eV, as a mean over polarisations (0.02 across c and 0.00 along c). The first transition at that point whose mean Kane energy is 1 eV or more lies 3.03 eV higher. But absorption is strong just above that gap, so the transition across the least direct gap doesn't describe the edge.", "The polarisations' onsets lie close together: their spread, from where one reaches 1 per μm to where all do, is 0.03 eV.", "Up to 14 eV, the mean ε₂, smoothed by 0.1 eV, has 5 peaks, of which the lowest in energy and the most prominent are 5.0 at 7.9 eV, 1.3 at 8.8 eV, 3.6 at 10.4 eV and 3.9 at 11.4 eV.", "The remaining notes are on the crystal's structure and ground state.", "The crystal lies 59 meV per atom above another structure of this formula, one from the Materials Project in space group R-3m."]}, "run_times": {"this_property": ["HSE06 single point with band energies (8 atoms, 50 k-points, bands at 4 k-points): 13 s on 16 vCPUs (Intel Xeon).", "r²SCAN single point with independent-particle optics (8 atoms, 5×5×5 k-mesh, 72 bands, k·p interpolation between the k-points): 21 s on 4 vCPUs (AMD EPYC).", "r²SCAN single point with independent-particle optics (8 atoms, 5×5×5 k-mesh, 1 k-point for the optics, 29 empty bands): 7 s on 4 vCPUs (AMD EPYC).", "Together these used 5.3 vCPU-minutes."]}}